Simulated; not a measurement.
{"formula": "Ag4HgGe2S7", "space_group": "Cc", "property": "core-level shift in X-ray photoemission", "of": {"line": "Hg 4f", "reference": "mercury, in space group 166"}, "method": {"name": "r²SCAN without spin–orbit coupling, with a core electron taken out of one atom in a supercell of 84 atoms, and the valence electrons relaxed (ΔSCF). Our own script subtracts the reference crystal's result", "program": "VASP 6.6.1, with our DFT code and pydefect 0.10.1 for a charged supercell's images", "known_error": "In our tests on 31 lines of mostly covalent crystals with a gap and no oxygen or halogen, it missed the measured shifts by 0.3 eV on average, usually too high, and by about 0.9 in diamond, AlN and ZnS, while in ionic oxides most shifts were about 1 eV too high."}, "notes": ["The hole leaves the supercell charged. The screening part includes a correction of +0.23 eV for its periodic images, with the electrons' permittivity of 6.9 to 7.7 that our DFT code gives in r²SCAN.", "Counted from the valence band's top, as the known error's measurements of such crystals are too, a shift tells as much of that top as of the atom's charge. Counted from the Fermi level, as most spectra are, the line would lie higher by up to that top's real distance from the conduction band. The top is r²SCAN's, whose error differs between kinds of state, so a small shift between two crystals with unlike tops may be the functional's.", "A positive shift is a higher binding energy than the reference's. The initial-state part is from the level's depth in the ground state, and the screening part is positive where the hole is screened less well than in the reference. Satellites, vibrations and surfaces are left out.", "The level's depth is from the crystal's own cell, and the screening part from two runs of the supercell with the same settings, with the hole and without. There the hole's atom is a species of its own, and the others may have softer PAW files.", "The reference was calculated at its measured structure.", "The remaining notes are on the crystal's structure and ground state.", "r²SCAN puts Cu's and Ag's filled d levels too high, so such a compound's gap is typically 0.6 to 1.1 eV too narrow, and can close."], "structure": {"cell": {"a": 17.621, "b": 6.818, "c": 10.585, "beta": 92.79}, "sites": [["Ag", "4a", 0, 0.1067, 0], ["Ag", "4a", 0.0644, 0.2815, 0.3645], ["Ag", "4a", 0.2144, 0.3136, 0.0716], ["Ag", "4a", 0.2775, 0.1711, 0.4555], ["Hg", "4a", 0.4293, 0.1648, 0.186], ["Ge", "4a", 0.1385, 0.179, 0.7119], ["Ge", "4a", 0.3487, 0.3291, 0.7844], ["S", "4a", 0.0495, 0.3299, 0.8215], ["S", "4a", 0.1074, 0.1254, 0.1683], ["S", "4a", 0.1638, 0.3384, 0.5404], ["S", "4a", 0.2439, 0.1703, 0.8556], ["S", "4a", 0.3147, 0.3594, 0.2522], ["S", "4a", 0.3902, 0.1855, 0.6122], ["S", "4a", 0.4342, 0.2882, 0.9418]], "relaxed_in": "r²SCAN", "starting_structure": "a calculated one from the Materials Project"}, "values": {"binding_energy_from_the_valence_band_top_eV": 99.8, "binding_energy_shift_eV": -0.1, "initial_state_part_eV": -0.76, "screening_part_eV": 0.66, "counted_from": "the valence band's top", "reference_counted_from": "the Fermi level"}, "ground_state": {"method": "r²SCAN", "program": "our DFT code", "energy_above_hull_meV_per_atom": 3, "magnetic_order": "none"}, "run_times": {"this_property": ["Our DFT code, r²SCAN DFPT permittivity and Born charges with their ground state (28 atoms, 60 k-points, further k-points of its own for the field's response): 5.5 min on 16 vCPUs (AMD EPYC).", "pydefect, image-charge correction: 2 s on 4 vCPUs (AMD EPYC).", "Its runs, timed or not, include those on its reference."]}}